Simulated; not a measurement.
{"series": "Ions by the loss of vinyl from AlMeₙ(vinyl), in the gas", "what_changes": "the number of Me ligands, n", "about": "These values are gathered from the members' own records, and the series may have further members that aren't given here. A pair of members is compared in the methods that have both. The methods disagree on it if two put it in opposite orders, each by more than any stated margin, and it's otherwise too close to tell if one is within that margin. Signs are counted likewise. A percentage is null where the mean size is within the margin. Agreement between methods doesn't show that they're right.", "quantities": [{"quantity": "the threshold at 0 K of dissociative attachment, with the electron on what is lost, in eV", "methods_and_checks": ["A threshold is the least energy that an electron has to bring for the parts at rest, with no barrier or resonance calculated, and a negative one means that the step gives out energy. Single points in PySCF, in a triple-zeta basis with diffuse functions (quadruple zeta for CCSD(T)), on ωB97X-D3(BJ) structures, with a shared spin–orbit shift and, unless the value is vertical, zero-point energy. A member may never have been made. Each ion has the lowest form that any start reached. Other isomers weren't searched for, and may lie lower. Thresholds of attachment aren't checked against measurements."], "members": [{"member": "e⁻ + Al(vinyl) → Al + C2H3⁻", "ωB97M-V": 2.79, "PBE0-D3(BJ)": 2.77, "r²SCAN-D4": 2.7, "B2GP-PLYP-D3(BJ)": 2.81, "CCSD(T)": 2.75}, {"member": "e⁻ + AlMe(vinyl) → AlMe + C2H3⁻", "ωB97M-V": 1.42, "PBE0-D3(BJ)": 1.79, "r²SCAN-D4": 1.88, "B2GP-PLYP-D3(BJ)": 1.68, "CCSD(T)": 1.53}, {"member": "e⁻ + AlMe2(vinyl) → AlMe2 + C2H3⁻", "ωB97M-V": 3.31, "PBE0-D3(BJ)": 3.22, "r²SCAN-D4": 3.16, "B2GP-PLYP-D3(BJ)": 3.3, "CCSD(T)": 3.28}], "agreement": {"margin": 0.05, "all methods": {"on_each_member's_sign": {"agree": 3, "disagree": 0}, "on_each_pair's_order": {"agree": 3, "disagree": 0}}, "PBE0-D3(BJ) against ωB97M-V": {"on_each_member's_sign": {"agree": 3, "disagree": 0}, "on_each_pair's_order": {"agree": 3, "disagree": 0}, "mean_difference": 0.0867, "mean_absolute_difference_as_percent_of_the_mean_size": 6.4, "mean_absolute_difference_in_changes_between_members_as_percent_of_their_mean_size": 24.3}, "r²SCAN-D4 against ωB97M-V": {"on_each_member's_sign": {"agree": 3, "disagree": 0}, "on_each_pair's_order": {"agree": 3, "disagree": 0}, "mean_difference": 0.0733, "mean_absolute_difference_as_percent_of_the_mean_size": 9.3, "mean_absolute_difference_in_changes_between_members_as_percent_of_their_mean_size": 32.3}, "B2GP-PLYP-D3(BJ) against ωB97M-V": {"on_each_member's_sign": {"agree": 3, "disagree": 0}, "on_each_pair's_order": {"agree": 3, "disagree": 0}, "mean_difference": 0.09, "mean_absolute_difference_as_percent_of_the_mean_size": 3.9, "mean_absolute_difference_in_changes_between_members_as_percent_of_their_mean_size": 14.3}, "CCSD(T) against ωB97M-V": {"on_each_member's_sign": {"agree": 3, "disagree": 0}, "on_each_pair's_order": {"agree": 3, "disagree": 0}, "mean_difference": 0.0133, "mean_absolute_difference_as_percent_of_the_mean_size": 2.4, "mean_absolute_difference_in_changes_between_members_as_percent_of_their_mean_size": 7.9}}}, {"quantity": "the threshold at 0 K of dissociative ionisation, in eV", "methods_and_checks": ["A threshold is the least energy that an electron has to bring for the parts at rest, with no barrier or resonance calculated, and a negative one means that the step gives out energy. Single points in PySCF, in a triple-zeta basis with diffuse functions (quadruple zeta for CCSD(T)), on ωB97X-D3(BJ) structures, with a shared spin–orbit shift and, unless the value is vertical, zero-point energy. A member may never have been made. Each ion has the lowest form that any start reached. Other isomers weren't searched for, and may lie lower. The check that follows covers only the members that are marked as within it. On 16 measured thresholds of dissociative ionisation (of halomethanes, three hydrides and three carbonyls), ωB97M-V is off by a mean of 0.25 eV (2.1%), which passes the limit of 3% that was set beforehand, as do its trends."], "members": [{"member": "e⁻ + Al(vinyl) → Al⁺ + C2H3 + 2 e⁻", "ωB97M-V": 9.15, "PBE0-D3(BJ)": 9.38, "r²SCAN-D4": 9.32, "B2GP-PLYP-D3(BJ)": 9.29, "CCSD(T)": 9.39}, {"member": "e⁻ + AlMe(vinyl) → AlMe⁺ + C2H3 + 2 e⁻", "ωB97M-V": 9.85, "PBE0-D3(BJ)": 9.96, "r²SCAN-D4": 9.9, "B2GP-PLYP-D3(BJ)": 9.96, "CCSD(T)": 10.05}, {"member": "e⁻ + AlMe2(vinyl) → AlMe2⁺ + C2H3 + 2 e⁻", "ωB97M-V": 10.01, "PBE0-D3(BJ)": 9.94, "r²SCAN-D4": 9.88, "B2GP-PLYP-D3(BJ)": 10.0, "CCSD(T)": 10.12}], "agreement": {"margin": 0.05, "all methods": {"on_each_member's_sign": {"agree": 3, "disagree": 0}, "on_each_pair's_order": {"agree": 2, "disagree": 0, "too_close_to_tell": 1}}, "PBE0-D3(BJ) against ωB97M-V": {"on_each_member's_sign": {"agree": 3, "disagree": 0}, "on_each_pair's_order": {"agree": 2, "disagree": 0, "too_close_to_tell": 1}, "mean_difference": 0.09, "mean_absolute_difference_as_percent_of_the_mean_size": 1.4, "mean_absolute_difference_in_changes_between_members_as_percent_of_their_mean_size": 34.9}, "r²SCAN-D4 against ωB97M-V": {"on_each_member's_sign": {"agree": 3, "disagree": 0}, "on_each_pair's_order": {"agree": 2, "disagree": 0, "too_close_to_tell": 1}, "mean_difference": 0.03, "mean_absolute_difference_as_percent_of_the_mean_size": 1.2, "mean_absolute_difference_in_changes_between_members_as_percent_of_their_mean_size": 34.9}, "B2GP-PLYP-D3(BJ) against ωB97M-V": {"on_each_member's_sign": {"agree": 3, "disagree": 0}, "on_each_pair's_order": {"agree": 2, "disagree": 0, "too_close_to_tell": 1}, "mean_difference": 0.08, "mean_absolute_difference_as_percent_of_the_mean_size": 0.9, "mean_absolute_difference_in_changes_between_members_as_percent_of_their_mean_size": 17.4}, "CCSD(T) against ωB97M-V": {"on_each_member's_sign": {"agree": 3, "disagree": 0}, "on_each_pair's_order": {"agree": 3, "disagree": 0}, "mean_difference": 0.183, "mean_absolute_difference_as_percent_of_the_mean_size": 1.9, "mean_absolute_difference_in_changes_between_members_as_percent_of_their_mean_size": 15.1}}}, {"quantity": "the threshold at 0 K of dissociative attachment, with the electron on what remains, in eV", "methods_and_checks": ["A threshold is the least energy that an electron has to bring for the parts at rest, with no barrier or resonance calculated, and a negative one means that the step gives out energy. Single points in PySCF, in a triple-zeta basis with diffuse functions (quadruple zeta for CCSD(T)), on ωB97X-D3(BJ) structures, with a shared spin–orbit shift and, unless the value is vertical, zero-point energy. A member may never have been made. Each ion has the lowest form that any start reached. Other isomers weren't searched for, and may lie lower. Thresholds of attachment aren't checked against measurements."], "members": [{"member": "e⁻ + Al(vinyl) → Al⁻ + C2H3", "ωB97M-V": 3.17, "PBE0-D3(BJ)": 2.79, "r²SCAN-D4": 2.57, "B2GP-PLYP-D3(BJ)": 3.1, "CCSD(T)": 2.99}, {"member": "e⁻ + AlMe2(vinyl) → AlMe2⁻ + C2H3", "ωB97M-V": 3.09, "PBE0-D3(BJ)": 2.97, "r²SCAN-D4": 2.9, "B2GP-PLYP-D3(BJ)": 3.1, "CCSD(T)": 2.97}], "agreement": {"margin": 0.05, "all methods": {"on_each_member's_sign": {"agree": 2, "disagree": 0}, "on_each_pair's_order": {"agree": 0, "disagree": 1}}, "PBE0-D3(BJ) against ωB97M-V": {"on_each_member's_sign": {"agree": 2, "disagree": 0}, "on_each_pair's_order": {"agree": 0, "disagree": 1}, "mean_difference": -0.25, "mean_absolute_difference_as_percent_of_the_mean_size": 8.0, "mean_absolute_difference_in_changes_between_members_as_percent_of_their_mean_size": 325.0}, "r²SCAN-D4 against ωB97M-V": {"on_each_member's_sign": {"agree": 2, "disagree": 0}, "on_each_pair's_order": {"agree": 0, "disagree": 1}, "mean_difference": -0.395, "mean_absolute_difference_as_percent_of_the_mean_size": 12.6, "mean_absolute_difference_in_changes_between_members_as_percent_of_their_mean_size": 512.5}, "B2GP-PLYP-D3(BJ) against ωB97M-V": {"on_each_member's_sign": {"agree": 2, "disagree": 0}, "on_each_pair's_order": {"agree": 0, "disagree": 0, "too_close_to_tell": 1}, "mean_difference": -0.03, "mean_absolute_difference_as_percent_of_the_mean_size": 1.3, "mean_absolute_difference_in_changes_between_members_as_percent_of_their_mean_size": 100.0}, "CCSD(T) against ωB97M-V": {"on_each_member's_sign": {"agree": 2, "disagree": 0}, "on_each_pair's_order": {"agree": 0, "disagree": 0, "too_close_to_tell": 1}, "mean_difference": -0.15, "mean_absolute_difference_as_percent_of_the_mean_size": 4.8, "mean_absolute_difference_in_changes_between_members_as_percent_of_their_mean_size": 75.0}}}]}